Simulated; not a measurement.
{"formula": "CaGa5", "space_group": "I4/mmm", "property": "orbital make-up of the electronic states", "method": {"name": "r²SCAN, with Löwdin's projections of the states", "program": "our DFT code", "known_error": "In our tests on 61 crystals, our DFT code and VASP agreed within 0.05 eV on a centre and 1 point on a share nine times in ten, but another choice of orbitals often changes a share by 10 to 60% of itself, and typically moves a centre by 0.1 eV, or by 0.3 for an early metal's d and 0.7 for a metal's p."}, "notes": ["Our DFT code projects the states on free atoms' orbitals, made orthogonal by Löwdin's method, and our own script averages over energy, so counts and shares are approximate.", "A shell's centre is the mean energy of the middle 80% of its filled states, over all its element's atoms, and its marks are the means around their 10% and 90% points. Its count includes its share of the bonds, so a formally empty shell has one too.", "Energies are from the Fermi level, and states are counted down to −17 eV. A shell may have gaps between its marks, so its centre is a mean and needn't be a level. Weight in a distant band can pull a mark far out, and the centre too.", "Densities of states are of both spins, and are converged to about 5%, except beside narrow peaks and in dips. Those at the Fermi level are averaged over about 0.1 eV, so beside a steep edge they take in its tail.", "The rest of the states lies in shells that aren't named, such as most elements' outer s, or in no orbital, as between the atoms. Most metals' empty p shells aren't projected on, so their neighbours' counts and shares take in part of that weight.", "The empty d shell of Ca is projected on for the shares, and not for the counts.", "The d shell of Ca is wide enough to take in part of the neighbours' states, so its weight at the Fermi level can be too high."], "structure": {"cell": {"a": 4.302, "c": 25.858}, "sites": [["Ca", "4e", 0, 0, 0.1492], ["Ga", "4d", 0, 0.5, 0.25], ["Ga", "4e", 0, 0, 0.3051], ["Ga", "4e", 0, 0, 0.4], ["Ga", "8g", 0, 0.5, 0.0473]], "relaxed_in": "r²SCAN", "starting_structure": "a calculated one, made by putting other elements into a structure from the Materials Project or the Crystallography Open Database and relaxing it with the learned potential PET-OMat"}, "values": {"filled_shells": {"Ga 4s": {"electrons_per_atom": 1.1, "centre_eV": -6.92, "lower_mark_eV": -10.4, "upper_mark_eV": -2.5}, "Ga 4p": {"electrons_per_atom": 2.2, "centre_eV": -3.78, "lower_mark_eV": -8.7, "upper_mark_eV": -1.0}}, "states_at_the_fermi_level_per_eV_per_atom": 0.25, "mean_states_per_eV_per_atom_in_ranges_from_the_fermi_level": {"−1.5 to 0 eV": 0.26, "−0.3 to 0 eV": 0.18, "0 to 0.3 eV": 0.29, "0 to 1.5 eV": 0.37}, "shares_at_the_fermi_level_percent": {"Ga 4p": 62, "Ca 3d": 19, "Ga 4s": 16, "the rest": 3}, "states_at_the_fermi_level_per_eV_per_atom_of_its_element": {"Ca 3d": 0.28, "Ga 4s": 0.049, "Ga 4p": 0.19}}, "ground_state": {"method": "r²SCAN", "program": "our DFT code", "energy_above_hull_meV_per_atom": 9, "magnetic_order": "none"}, "notes_on_the_results": {"notes": ["Within 1.5 eV of the Fermi level the density of states, per eV and atom and averaged over about 0.1 eV, is highest (0.57) at +1.15 eV. Within 1.5 eV of the Fermi level it is lowest (0.14) at −0.30 eV."]}, "run_times": {"this_property": ["Our DFT code, r²SCAN single point with density of states, 2 runs (12 atoms, 9×9×9 k-mesh, 16×16×16 k-mesh for the density of states): 39 to 40 s each on 16 vCPUs (AMD EPYC).", "Of these, the runs added for the analysis of the shells (methods run: r²SCAN) used 10 vCPU-minutes.", "Of these, the runs added for the analysis of the Fermi level (methods run: r²SCAN) used 11 vCPU-minutes.", "A calculation may also rest on runs that weren't added for it."]}}